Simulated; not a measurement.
{"formula": "RbKCdO2", "space_group": "I4mm", "property": "band gap", "method": {"name": "HSE06, without phonons or spin–orbit coupling, but for the values that name the coupling", "program": "dft", "known_error": "In our tests on 31 oxides and halides of Zn, Cd, Ga, In, Ge, Sn or Sb, HSE06's gap was nearly always narrower than the measured one, by 0.55 eV on average."}, "structure": {"cell": {"a": 3.998, "c": 14.307}, "sites": [["Rb", "2a", 0, 0, 0], ["K", "2a", 0, 0, 0.3432], ["Cd", "2a", 0, 0, 0.6718], ["O", "2a", 0, 0, 0.5352], ["O", "2a", 0, 0, 0.8086]], "relaxed_in": "r²SCAN", "starting_structure": "a calculated one from the Open Quantum Materials Database"}, "values": {"band_gap_eV": 3.04, "gap_type": "direct", "valence_top_at": "Γ", "conduction_bottom_at": "Γ", "least_direct_gap_eV": 3.04, "band_gap_with_spin_orbit_eV": 3.01}, "ground_state": {"method": "r²SCAN", "program": "dft", "energy_above_hull_meV_per_atom": 61, "band_gap_eV": 2.08, "magnetic_order": "none"}, "notes_on_the_results": {"notes": ["The gap with spin–orbit coupling is HSE06's, less the 0.03 eV that the coupling takes from the gap in r²SCAN on this structure."]}, "run_times": {"this_property": ["HSE06 single point with band energies (5 atoms, 72 k-points, bands at 1 k-point): 13 s on 16 vCPUs (Intel Xeon).", "r²SCAN+SOC single point with band energies (5 atoms, 72 k-points, with a search for the band edges over many further k-points): 16 s on 16 vCPUs (Intel Xeon).", "Together these used 7.7 vCPU-minutes.", "Of these, the runs added for a study of the band edges with spin–orbit coupling (methods run: r²SCAN+SOC) used 4.3 vCPU-minutes.", "A calculation may also rest on runs that weren't added for it."]}}